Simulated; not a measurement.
{"formula": "ThNCl", "space_group": "P4/nmm", "property": "spin–orbit splittings at the band edges", "method": {"name": "r²SCAN with spin–orbit coupling", "program": "dft", "known_error": "In our tests on 11 semiconductors with no atom heavier than tellurium, r²SCAN's split-off energies were typically 5% under the measured ones (in Carrier and Wei, arXiv:cond-mat/0403409), while its gaps are usually too narrow, and its spin splittings have had only one test against measurement (Sakano et al., arXiv:1205.3005)."}, "notes": ["The bands, and so the gap, were made self-consistent with spin–orbit coupling, with no atom moved.", "The crystal has an inversion, which with time reversal keeps every level twofold, so no band's spins are split.", "Coordinates of k are in the reciprocal axes of the conventional cell.", "The remaining notes are on the crystal's structure and ground state.", "The gap in r²SCAN is typically 20 to 30% too narrow, by our tests."], "values": {"r²SCAN_gap_without_the_coupling_eV": 2.82, "r²SCAN_gap_with_the_coupling_eV": 2.82, "valence_top_at": "near k = (0.31, 0.31, 0.5)", "conduction_bottom_at": "Γ", "valence_spin_splitting_meV": 0, "valence_spin_splitting_coefficient_α_eV_Å": 0, "conduction_spin_splitting_meV": 0, "conduction_spin_splitting_coefficient_α_eV_Å": 0}, "measured": ["Measured: band gap 3.79 eV (UV-vis diffuse reflectance)."], "structure": {"origin_choice": 2, "cell": {"a": 4.089, "c": 7.01}, "sites": [["Th", "2c", 0.25, 0.25, 0.1646], ["N", "2a", 0.75, 0.25, 0], ["Cl", "2c", 0.25, 0.25, 0.6227]], "relaxed_in": "r²SCAN", "starting_structure": "a calculated one from the Materials Project"}, "ground_state": {"method": "r²SCAN", "program": "dft", "energy_above_hull_meV_per_atom": 0, "magnetic_order": "none"}, "notes_on_the_results": {"notes": ["Without the coupling, neither edge is a threefold level that lies clear of the other bands, so no split-off energy is given."]}, "run_times": {"this_property": ["r²SCAN+SOC single point with band energies (6 atoms, 72 k-points, with a search for the band edges over many further k-points): 7 s on 16 vCPUs (AMD EPYC)."]}}